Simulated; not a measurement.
{"formula": "Rb2FeCrSe4", "space_group": "Fddd", "property": "electric field gradients and quadrupole couplings", "method": {"name": "r²SCAN+rVV10", "program": "dft", "known_error": "In our tests on 74 crystals, none a known magnet or with a U, 83 quadrupole couplings lay typically 10% from the measured ones, but small ones can be far off, and in four salts with nearly degenerate d orbitals Fe's Mössbauer splittings were mostly 1.6 to 3 times too large."}, "notes": ["The gradients are for atoms at rest. Vzz is the tensor's principal value of largest size. A coupling is the size of eQVzz/h, for the isotope's tabulated quadrupole moment Q (Stone, IAEA, INDC(NDS)-0833, 2021).", "The gradients are those of the magnetic state, whose order, uneven filling of the orbitals or slight distortion can give a site a gradient or an asymmetry that the structure's symmetry forbids. Where it makes a site's atoms differ, the largest is given. An NQR line leaves out the hyperfine field of that order, which would split it.", "The remaining notes are on the crystal's structure and ground state.", "r²SCAN's large moments can open a gap in a chalcogenide or pnictide of Fe, Co or Ni that is really a metal, as FeSe is, though a real gap may also be over twice as wide.", "r²SCAN+rVV10 can choose the wrong magnetic order, or give one to a crystal that really has none."], "structure": {"origin_choice": 2, "cell": {"a": 5.76, "b": 13.562, "c": 23.994}, "sites": [["Rb", "16g", 0.125, 0.125, 0.4456], ["Fe", "8a", 0.125, 0.125, 0.125], ["Cr", "8b", 0.125, 0.125, 0.625], ["Se", "32h", 0.1186, 0.2778, 0.93]], "relaxed_in": "r²SCAN+rVV10", "starting_structure": "a calculated one from the Alexandria database"}, "values": {"sites": {"Rb": {"Vzz_1e21_V_per_m2": 1.33, "asymmetry": 0.1, "Vzz_axis": "at 39° to its shortest bond (to Se)", "isotope": "87Rb", "quadrupole_coupling_size_MHz": 4.31, "highest_NQR_line_MHz": 2.16}, "Fe": {"Vzz_1e21_V_per_m2": -1.63, "asymmetry": 0.31}, "Cr": {"Vzz_1e21_V_per_m2": 3.24, "asymmetry": 0.26, "isotope": "53Cr", "quadrupole_coupling_size_MHz": 11.8, "highest_NQR_line_MHz": 5.94}, "Se": {"Vzz_1e21_V_per_m2": -6.36, "asymmetry": 0.77}}}, "ground_state": {"method": "r²SCAN+rVV10", "program": "dft", "energy_above_hull_meV_per_atom": 44, "magnetic_order": "antiferromagnetic"}, "notes_on_the_results": {"notes": ["Among the atoms of Rb, Vzz lies along 2 different directions."]}, "run_times": {"this_property": ["r²SCAN+rVV10 single point with electric field gradients (16 atoms, 80 k-points, spin-polarised): 90 s on 16 vCPUs (Intel Xeon)."]}}